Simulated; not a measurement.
{"formula": "Hf3Zr", "space_group": "Imm2", "property": "optical response and colour of a metal", "method": {"name": "r²SCAN", "program": "dft", "known_error": "In our tests on 21 metals, its reflectance near 633 nm missed the measured one by 4 percentage points in the median, but by 19 to 28 in copper, TiN and AuAl₂, and in an earlier test by 38 in VN."}, "notes": ["The spectrum is that of independent particles, without local fields or spin–orbit coupling. The free electrons' damping isn't calculated, but taken as 0.1 eV. The transitions between bands are smeared by 0.1 eV, and their lifetimes, which would smooth peaks and dips, are left out.", "A reflectance is a flat surface's at normal incidence, and the colour is that of its mirror reflection in daylight. They and ε are means over polarisations. The film is free-standing and has that mean ε, and the sunlight is AM1.5G. The sphere is far smaller than the wavelength, and a value for a range is a mean over photon energy. The dip is the lowest clear local minimum from 390 to 750 nm, and its place is only rough.", "The lowest plasmon is taken as the first energy at which ε₁ rises through zero with an ε₂ under 2, or under 5 if that zero is sharp. The strongest peak of energy loss can lie far higher. Over 8 eV ε₁ often grazes zero, so the plasmon can be many eV wide, and another zero could have counted. Its energy hasn't been tested against measurement."], "structure": {"cell": {"a": 3.209, "b": 10.147, "c": 5.563}, "sites": [["Hf", "2a", 0, 0, 0], ["Hf", "4d", 0, 0.2512, 0.3319], ["Zr", "2b", 0, 0.5, 0.9979]], "relaxed_in": "r²SCAN", "starting_structure": "a calculated one from the Alexandria database"}, "values": {"unscreened_plasma_energy_of_free_electrons_eV": 4.05, "polarisation_of_plasmon_and_onset": "none, as they are those of the mean ε", "lowest_plasmon_eV": 9.11, "interband_onset_eV": null, "reflectance_percent": {"450 nm": 57, "550 nm": 61, "633 nm": 56, "650 nm": 55}, "permittivity_at_633_nm": {"ε1": 4.4, "ε2": 30}, "dip_in_reflectance": {"wavelength_nm": 660, "reflectance_percent": 55}, "interband_ε2": {"0.5 eV": 15, "0.75 eV": 37, "1 eV": 45, "1.25 eV": 30, "1.5 eV": 26, "2 eV": 30, "3 eV": 18, "5 eV": 6.6}, "colour_CIELAB": {"L*": 82, "a*": -4, "b*": 2, "C*": 4}, "sunlight_absorbed_by_an_opaque_piece_percent": 41, "daylight_through_a_10_nm_film_percent": 16, "width_of_hyperbolic_range_eV": 0.0, "absorption_of_a_small_sphere_in_water_um2_per_um3": {"400 to 700 nm": 11, "700 to 1350 nm": 4.3}, "mean_interband_ε2_from_800_to_2500_nm": 33}, "ground_state": {"method": "r²SCAN", "program": "dft", "energy_above_hull_meV_per_atom": 18, "magnetic_order": "none"}, "notes_on_the_results": {"notes": ["The free electrons' plasma energy is 4.05 eV (4.1 along a, 4.0 along b and 4.1 along c). The mean ε₁ first rises through zero at 0.57 eV, but with an ε₂ of 28 that is too damped to count as a plasmon. The lowest zero that is sharp, or has little loss, is the plasmon at 9.11 eV.", "Up to 8 eV, the mean ε₂ of the transitions between bands has a local peak of 51 at 0.9 eV. It is already over 1 at 0.3 eV, the lowest energy that is looked at, so no onset is given. A clear window, in which it stays under 1 just above the plasmon, is looked for only where the plasmon lies under 5 eV.", "At 633 nm, by axis, ε is 8.1 + 21i along a, −3.2 + 47i along b and 8.4 + 21i along c. Depending on the polarisation, it reflects 50% along a, 67% along b and 50% along c, a contrast of 18 points by the unrounded values.", "The absorption of a small sphere of it in water has no strong, clear peak between 0.5 and 5 eV, but rises to 79 μm² per μm³ by 5 eV. The sphere's plasmon needs ε₁ near −3.5 and a small ε₂.", "From 1.93 eV to 2.47 eV, ε₁ is negative for one polarisation and positive for another, and that is the widest of several such stretches. But to count as hyperbolic it has to be larger in size than ε₂ in both, and no such range is 0.05 eV wide. Within that stretch it comes nearest at 2.08 eV, where ε is 9.2 + 22i along a, −17 + 41i along b and 9.4 + 22i along c."]}, "run_times": {"this_property": ["r²SCAN single point with independent-particle optics (4 atoms, 800 k-points, 400-point k-mesh for the optics, 94 bands, k·p interpolation between the k-points): 73 s on 4 vCPUs (AMD EPYC)."]}}